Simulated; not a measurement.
{"formula": "Pt5Cu2Ga", "space_group": "Pbam", "property": "Bader charges", "method": {"name": "r²SCAN, with Bader's analysis of the density", "program": "our DFT code", "known_error": "In our tests on over 100 crystals, our DFT code's and VASP's mean charges of an element differed by 0.01 e in the median, and by about 0.3 e at most, in perchlorates, where our DFT code's match a calculation with all the electrons."}, "notes": ["Sites are numbered by element in the order of the structure's list, and are given only where an element's atoms differ by 0.05 e or more.", "A Bader charge is not an oxidation state: in a salt it's usually smaller, and in an alloy it also counts how the atoms share the space.", "Our own script averages the atoms' charges, and gives any maximum of the density on a bond between two like atoms of a non-metal or metalloid to those atoms.", "Electrons between the atoms, as in an electride, count as an atom's unless the density has a maximum there.", "The values leave out spin–orbit coupling."], "structure": {"cell": {"a": 5.396, "b": 10.693, "c": 3.942}, "sites": [["Pt", "2a", 0, 0, 0], ["Pt", "4g", 0.0391, 0.2579, 0], ["Pt", "4h", 0.2143, 0.6125, 0.5], ["Cu", "4h", 0.2094, 0.8659, 0.5], ["Ga", "2c", 0, 0.5, 0]], "relaxed_in": "r²SCAN", "starting_structure": "a calculated one from the Alexandria database"}, "values": {"mean_charges_e": {"Pt": -0.37, "Cu": 0.45, "Ga": 0.93}, "charges_of_unlike_sites_e": {"Pt1": -0.37, "Pt2": -0.32, "Pt3": -0.41}, "mean_basin_volumes_Å3": {"Pt": 16.7, "Cu": 10.0, "Ga": 10.0}}, "ground_state": {"method": "r²SCAN", "program": "our DFT code", "energy_above_hull_meV_per_atom": 16, "magnetic_order": "none"}, "run_times": {"this_property": ["Our DFT code, r²SCAN single point with Bader charges (16 atoms, 420 k-points): 63 s on 16 vCPUs (Intel Xeon)."]}}